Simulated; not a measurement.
{"formula": "Mg14NiCoO16", "space_group": "Pmmm", "property": "altermagnetism and spin splitting", "method": {"name": "r²SCAN+U (U = 2.4 eV on Ni and 2.3 eV on Co)", "program": "dft", "known_error": "Its classing of a given order agreed with a second analysis for all 137 antiferromagnets in our tests, so it is as sure as the calculated order and structure."}, "notes": ["In the calculated order, spins are opposed in all of the Co–Co pairs at 4.21 Å and in all of the Ni–Ni pairs at 4.21 Å. The real crystal's pattern can be another.", "The remaining notes are on the crystal's structure and ground state.", "In our tests on oxides, the gap in r²SCAN with a U missed measured ones by 0.5 eV on average, and was about as often too wide as too narrow.", "r²SCAN+U can choose the wrong magnetic order, or give one to a crystal that really has none."], "values": {"is_altermagnet": false, "largest_spin_moment_within_a_sphere_μB": 2.57}, "structure": {"cell": {"a": 4.206, "b": 8.414, "c": 8.41}, "sites": [["Mg", "1a", 0, 0, 0], ["Mg", "1e", 0, 0.5, 0], ["Mg", "2o", 0.5, 0.2499, 0], ["Mg", "2p", 0.5, 0.249, 0.5], ["Mg", "2s", 0.5, 0, 0.2513], ["Mg", "2t", 0.5, 0.5, 0.2504], ["Mg", "4u", 0, 0.2495, 0.2509], ["Ni", "1c", 0, 0, 0.5], ["Co", "1g", 0, 0.5, 0.5], ["O", "1b", 0.5, 0, 0], ["O", "1d", 0.5, 0, 0.5], ["O", "1f", 0.5, 0.5, 0], ["O", "1h", 0.5, 0.5, 0.5], ["O", "2m", 0, 0.2496, 0], ["O", "2n", 0, 0.2481, 0.5], ["O", "2q", 0, 0, 0.249], ["O", "2r", 0, 0.5, 0.2474], ["O", "4v", 0.5, 0.25, 0.2508]], "relaxed_in": "r²SCAN+U (U = 2.4 eV on Ni and 2.3 eV on Co)", "starting_structure": "a calculated one from the Materials Project"}, "ground_state": {"method": "r²SCAN+U", "program": "dft", "energy_above_hull_meV_per_atom": 0, "magnetic_order": "antiferromagnetic"}, "notes_on_the_results": {"notes": ["It isn't an altermagnet, since a translation takes one spin's atoms to the other's, which makes the two spins' bands the same at every k-point. None of the orders that were searched is one."]}}